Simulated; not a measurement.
{"formula": "GaS", "space_group": "P-6m2", "property": "point defect", "of": {"defect": "Cl on S's site", "site": ["S", "2i", "2/3", "1/3", 0.1475]}, "method": {"name": "r²SCAN+rVV10 supercell at one k-point, searched from several starting structures in PBEsol, corrected for its size, and set against HSE06's band edges", "program": "VASP 6.6.1, with our DFT code for the band edges and the permittivity, and pydefect 0.10.1 for the correction"}, "notes": ["Charges from +1 to −1 were calculated, in a supercell of 56 atoms whose images lie 9.5 Å apart. There, at one mean-value k-point, away from Γ, VASP relaxed eleven defect structures with PBEsol, and then, with r²SCAN+rVV10, the best at each charge that the defect held. A relaxation stops, often at its first step in the second functional, once it is predicted to gain under 4 meV more in the first or 8 meV in the second, and that gain is counted. One that runs out of steps may have up to 50 meV left. The size correction (after Kumagai and Oba) uses a static permittivity of 5.4 to 9.5 by axis. Of two sites it is on the one that is lowest at a charge of +1, by 0.00 eV in PBEsol. Its other charges were started only there, and on another site its levels may differ.", "The remaining notes are on the crystal's structure and ground state.", "The gap in r²SCAN+rVV10 is typically 20 to 30% too narrow, by our tests."], "caution": "Some of these results are doubtful; see the notes after them.", "values": {"host_band_gap_eV": 2.4, "stable_charges": [1, 0, -1], "transition_levels": [{"charges": "+1/0", "above_valence_band_eV": 1.61, "below_conduction_band_eV": 0.78}, {"charges": "0/-1", "above_valence_band_eV": 1.69, "below_conduction_band_eV": 0.7}], "formation_energy_with_fermi_level_at_valence_band_top_eV": {"+1": -0.07, "0": 1.54, "-1": 3.23}, "formation_energy_with_fermi_level_in_mid_gap_eV": 1.13, "growth_for_these_energies": {"favours_the_defect": "most", "chemical_potentials_from_elements_at_0_K_eV": {"Cl": -1.89, "S": -1.55}, "in_equilibrium_with": ["elemental Ga", "solid GaCl₂ (structure by analogy)"]}, "unpaired_electrons": {"+1": 0, "0": 1, "-1": 0}, "capture_of_a_carrier": {"charge_before": 0, "captures": "hole", "zero_phonon_line_eV": 1.61, "relaxation_energy_eV": 0.61, "mean_phonon_energy_meV": 21, "huang_rhys_factor": 28.6, "classical_barrier_to_nonradiative_capture_eV": 0.41, "emission_peak_if_radiative_eV": 1.0, "emission_width_at_300_K_eV": 0.43}}, "structure": {"cell": {"a": 3.58, "c": 15.522}, "sites": [["Ga", "2g", 0, 0, 0.0785], ["Ga", "2h", "1/3", "2/3", 0.4215], ["S", "2g", 0, 0, 0.3525], ["S", "2i", "2/3", "1/3", 0.1475]], "relaxed_in": "r²SCAN+rVV10", "starting_structure": "a calculated one from the Alexandria database"}, "ground_state": {"method": "r²SCAN+rVV10", "program": "our DFT code", "energy_above_hull_meV_per_atom": 0, "magnetic_order": "none"}, "notes_on_the_results": {"notes": ["Aligned by the mean electrostatic potential, HSE06's valence-band top lies 0.29 eV below r²SCAN+rVV10's, and its conduction-band bottom 0.20 eV above r²SCAN+rVV10's, whose gap is 1.91 eV with the supercell's settings. Unless it is said below, a deep level stays put while those edges move, so its depth changes by that edge's shift.", "At a charge of +1, it has 3 Ga at 2.46 to 2.48 Å, where S had 3 Ga at 2.33 Å. At a charge of 0, with one unpaired electron and 33% of the atoms' spin on one Ga, it has 2 Ga at 2.38 to 2.41 Å, where S had 3 Ga at 2.33 Å (of which 1 Ga is now 3.10 Å away), and one Ga atom has moved 0.8 Å away from the defect's site. At a charge of −1, it has 1 Ga at 2.28 Å, where S had 3 Ga at 2.33 Å (of which 2 Ga are now 2.87 to 2.98 Å away), and lies 0.8 Å off the site.", "At a charge of 0 the defect can capture a hole from the valence-band top, which frees 1.61 eV. The atoms then move, by 5.1 amu^½ Å in mass-weighted distance, and give 0.61 eV to phonons, so the emission peaks at 1.00 eV. Of that relaxation, 0.06 eV is the correction for the cell's size, mostly for the ions' polarisation beyond it. The motion and its forces are only those within the cell. By the forces that set off that motion, the phonons' mean energy is 21 meV, and so the Huang–Rhys factor is 29. That makes the band 0.27 eV wide at half its height in the cold, and 0.43 eV at 300 K. The two states' parabolas cross 0.41 eV up, which is the classical barrier to capture without light. Any error in HSE06's gap passes into these energies. Stiff modes rule the phonons' mean energy, so the Huang–Rhys factor is a lower bound. In our tests in GaN, this method's emission peaks were 0.15 to 0.9 eV too low.", "Cl₂ is taken as no richer than at 1000 K and 1 bar, and all else is at 0 K. With the Fermi level less than 0.07 eV above the valence-band top its energy is below zero, so it would form until it had pushed the Fermi level back.", "The charge 0 is stable by only 0.04 eV, which is within this method's error, so it may not be stable at all. Only the nearest neighbours are listed, so longer bonds may be left out."], "on_the_method": {"known_error": "Twenty donors' levels were 0.15 eV from measured ones on average, but the seven deeper than 0.1 eV were 0.4 off and the worst 1.4; formation energies were 0.5 eV off for Schottky and Frenkel pairs, nearly all in halides, and a like calculation of neutral oxygen vacancies was 0.8 eV off."}}, "run_times": {"this_property": ["Our DFT code, r²SCAN single point, 2 runs (8 atoms): 7 s (98 k-points) and 10 s (363 k-points) on 4 vCPUs (AMD EPYC).", "Our DFT code, r²SCAN single point with band energies, 2 runs (8 atoms, 98 k-points): 8 s (bands at 12 k-points) and 11 s (bands at 53 k-points) on 4 vCPUs (AMD EPYC).", "Our DFT code, HSE06 single point with band energies (8 atoms, 98 k-points, bands at 3 k-points): 39 s on 16 vCPUs (AMD EPYC).", "Our DFT code, r²SCAN single point with band energies (8 atoms, 128 k-points, bands at 4 k-points): 9 s on 4 vCPUs (Intel Xeon).", "Our DFT code, r²SCAN DFPT Γ-point phonons, permittivity and Born charges with their ground state (8 atoms, 128 k-points, further k-points of its own for the field's response): 27 s on 16 vCPUs (AMD EPYC).", "pydefect, finite-size charge corrections, 12 runs: 2 s each on 4 vCPUs (Intel Xeon), summing to 24 s.", "Its runs, timed or not, include those on the perfect crystal, and any on an element, but not those behind its hull of competing phases."]}}